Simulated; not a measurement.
{"formula": "ZnSe2", "space_group": "Pa-3", "property": "elastic stiffness", "method": {"name": "r²SCAN, from the stresses under strains of about 1% with the atoms relaxed, at 0 K", "program": "dft", "known_error": "In our tests of r²SCAN on semiconductors and insulators without moments, the bulk modulus was typically 6% from the measured one (167 crystals), and the shear modulus 4%, mostly too high (57)."}, "notes": ["The constants are the independent ones, in Voigt's notation.", "The first three moduli are a polycrystal's, as Hill's means of Reuss's and Voigt's bounds, and they give the sound speeds and the Debye temperature. The hydrostatic bulk modulus is a single crystal's, in the limit of zero pressure. The minimum conductivity is Cahill's estimate of what vibrations alone would carry in the same solid fully disordered, at high temperature, and isn't the crystal's.", "An elastically stable crystal can still have unstable vibrations.", "The remaining notes are on the crystal's structure and ground state.", "The gap in r²SCAN is typically 20 to 30% too narrow, by our tests."], "values": {"bulk_modulus_GPa": 66.5, "shear_modulus_GPa": 30.3, "young_modulus_GPa": 78.9, "poisson_ratio": 0.3, "elastically_stable": true, "elastic_constants_GPa": {"C11": 90.1, "C12": 54.7, "C44": 43.4}, "density_g_per_cm3": 5.91, "hydrostatic_bulk_modulus_GPa": 66.5, "bulk_modulus_bounds_GPa": [66.5, 66.5], "shear_modulus_bounds_GPa": [27.5, 33.1], "universal_anisotropy_index": 1.0, "bulk_over_shear_modulus": 2.19, "young_moduli_along_x_y_z_GPa": [48.8, 48.8, 48.8], "linear_compressibilities_along_x_y_z_per_TPa": [5.01, 5.01, 5.01], "longitudinal_sound_speed_km_per_s": 4.25, "transverse_sound_speed_km_per_s": 2.26, "mean_sound_speed_km_per_s": 2.53, "debye_temperature_K": 273, "minimum_lattice_thermal_conductivity_W_per_m_K": 0.64}, "structure": {"cell": {"a": 6.307}, "sites": [["Zn", "4a", 0, 0, 0], ["Se", "8c", 0.3917, 0.3917, 0.3917]], "relaxed_in": "r²SCAN", "starting_structure": "a calculated one from the Materials Project"}, "ground_state": {"method": "r²SCAN", "program": "dft", "energy_above_hull_meV_per_atom": 135, "magnetic_order": "none"}, "run_times": {"this_property": ["r²SCAN relaxation in a fixed cell for the elastic constants, 2 runs (12 atoms, 5×5×5 k-mesh): 13 s (3 steps) and 17 s (4 steps) on 16 vCPUs (AMD EPYC)."]}}